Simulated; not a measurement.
{"formula": "CaHfN2", "space_group": "R-3m", "property": "effective masses", "method": {"name": "r²SCAN without spin–orbit coupling or phonons, as the bare bands' conductivity masses, averaged over each edge's carriers at 300 K", "program": "The DFT code and BoltzTraP2 26.3.1", "known_error": "In our tests against HSE06 with spin–orbit coupling, r²SCAN's mean masses were 8% off for the electrons of 12 semiconductors and 13% off for the holes of nine, which were mostly too light."}, "notes": ["A carrier's mass is the harmonic mean over directions.", "The distance to the next band is the least at one k-point, among the states within 0.1 eV of the edge.", "Coordinates of k are in the reciprocal axes of the conventional cell."], "structure": {"cell": {"a": 3.279, "c": 16.746}, "sites": [["Ca", "3a", 0, 0, 0], ["Hf", "3b", 0, 0, 0.5], ["N", "6c", 0, 0, 0.2376]], "relaxed_in": "r²SCAN", "starting_structure": "a calculated one from the Materials Project"}, "values": {"electron_mass_mₑ": 0.31, "electron_masses_by_direction_mₑ": {"in the ab plane": 0.3, "along c": 0.32}, "electron_density_of_states_mass_mₑ": 0.84, "effective_density_of_conduction_states_at_300_K_per_cm3": 1.9e+19, "conduction_bottom_at": "zone-boundary point k = (0, 0.5, 1)", "distance_to_the_next_conduction_band_eV": 4.69, "hole_mass_mₑ": 0.51, "hole_masses_by_direction_mₑ": {"in the ab plane": 0.41, "along c": 0.96}, "hole_density_of_states_mass_mₑ": 0.87, "effective_density_of_valence_states_at_300_K_per_cm3": 2e+19, "valence_top_at": "Γ", "distance_to_the_next_valence_band_eV": 0.0}, "ground_state": {"method": "r²SCAN", "program": "dft", "energy_above_hull_meV_per_atom": 0, "magnetic_order": "none"}, "notes_on_the_results": {"notes": ["Two bands meet at the valence top.", "The remaining notes are on the crystal's structure and ground state.", "At its size, the gap in r²SCAN is typically 20 to 40% too narrow, by our tests, and can be under half the real one."]}, "run_times": {"this_property": ["r²SCAN single point with band energies, 5 runs (4 atoms, 500 k-points): from 7 s (bands at 257 k-points) to 14 s (bands at 320 k-points) on 4 vCPUs (AMD EPYC), summing to 45 s.", "BoltzTraP2, band interpolation and Boltzmann transport (4 atoms, 4 bands, 600 irreducible k-points): 12 s on 4 vCPUs (Intel Xeon).", "Together these used 3.8 vCPU-minutes."]}}